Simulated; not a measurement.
{"formula": "TiSn3O8", "space_group": "Immm", "property": "band gap's change with temperature", "method": {"name": "the non-adiabatic theory of Allen, Heine and Cardona, with r²SCAN's electrons and harmonic phonons from displaced atoms in a supercell, and a learned potential's thermal expansion", "program": "VASP 6.6.1, with our DFT code for the Born charges, the electronic permittivity and the expansion's effect on the gap; UPET 0.3.1 for the learned potentials; phonopy 4.13.0 to test the phonons; and our own scripts for the force constants, the longest polar waves, Fröhlich's estimate and the expansion", "known_error": "In our tests on tetrahedral group IV, III–V and II–VI semiconductors, 12 slopes near 300 K were typically 12% off measurement, mostly too gentle, and 15 zero-point shifts 40% off (most against the values in Miglio et al., arXiv:2011.12765), mostly too large in size, but other crystals may err far more: in LiH the method missed nearly all of the gap's measured fall from 0 to 300 K."}, "notes": ["Each shift, and each change of the cell, is from the static crystal, whose atoms are at rest. A band edge's shift is positive upward in energy. The edges' wave vectors are the ground state's, and a real or warm crystal may order its valleys otherwise. Excitons, spin–orbit coupling and the phonons' anharmonicity are left out.", "The thermal expansion is by the quasi-harmonic approximation to first order, in the learned potential PET-OMAD, on a structure that the potential relaxed and DFT didn't. Its strains are put on the cell that is given, and DFT gives their effect on the gap.", "Such potentials' expansions are typically 10 to 20% off measurement, and sometimes far more, and they often err on which axis expands more.", "The phonons were calculated in one supercell, of 96 atoms and with one wave vector for its electrons, and interpolated to a mesh of 16×16×16, with a correction for longer polar waves.", "A broadening of the levels by 20 meV leaves the polar phonons' part of the slope unsure by about 20%, and usually too steep.", "The real gap of some compounds of divalent Sn widens with warming. If this is such a crystal, even the slope's sign may be wrong. After our tests, and with our DFT code, this method gave PbTe +0.03 meV/K in all and −0.08 at a fixed lattice, against a measured +0.3 to +0.5 (quoted in arXiv:1809.02643).", "Fröhlich's binding, αħω, is what the field of the polar phonons alone would give a carrier at its band edge, and is only for comparison. Its mass is the square of the mean of √m over directions and over the edge's bands, a polar phonon's energy from the edge.", "A band edge's k is in the reciprocal vectors of the cell that is given.", "The gap at 300 K is the ground state's gap without spin–orbit coupling plus the shift, so it has that gap's error.", "The remaining notes are on the crystal's structure and ground state.", "The gap in r²SCAN is typically 20 to 30% too narrow, by our tests."], "structure": {"cell": {"a": 6.291, "b": 6.669, "c": 6.681}, "sites": [["Ti", "2a", 0, 0, 0], ["Sn", "2b", 0, 0.5, 0.5], ["Sn", "4f", 0.2492, 0.5, 0], ["O", "4g", 0, 0.2997, 0], ["O", "4h", 0, 0.1964, 0.5], ["O", "8m", 0.2392, 0, 0.1906]], "relaxed_in": "r²SCAN", "starting_structure": "an ordered model of a disordered alloy, made by putting other elements into a structure from the Materials Project or the Crystallography Open Database and relaxing it with the learned potential PET-OMat"}, "values": {"slope_at_300_K_meV_per_K": -0.37, "zero_point_shift_meV": -441, "shift_at_300_K_meV": -484, "change_from_0_to_300_K_meV": -43, "band_gap_at_300_K_in_r²SCAN_eV": 1.99, "by_vibrations_at_a_fixed_lattice": {"slope_at_300_K_meV_per_K": -0.32, "zero_point_shift_meV": -411, "shift_at_300_K_meV": -447}, "by_thermal_expansion": {"slope_at_300_K_meV_per_K": -0.05, "zero_point_shift_meV": -30, "shift_at_300_K_meV": -36}, "valence_edge_at_a_fixed_lattice": {"at": "Γ", "slope_at_300_K_meV_per_K": 0.23, "zero_point_shift_meV": 220, "shift_at_300_K_meV": 253}, "conduction_edge_at_a_fixed_lattice": {"at": "the zone-boundary point k = (0, 0, 1)", "slope_at_300_K_meV_per_K": -0.08, "zero_point_shift_meV": -190, "shift_at_300_K_meV": -195}, "frohlich_coupling": {"hole": 2.7, "electron": 2.6}, "frohlich_binding_meV": {"hole": 211, "electron": 200}, "frohlich_mass_m_e": {"hole": 1.6, "electron": 1.4}, "mean_electronic_permittivity": 4.7, "mean_static_permittivity": 18.3, "mean_polar_phonon_meV": 78, "mean_phonon_meV": 48, "rms_displacement_along_one_axis_pm": {"O": {"0 K": 5.3, "300 K": 7.2}, "Ti": {"0 K": 3.8, "300 K": 6.2}, "Sn": {"0 K": 2.9, "300 K": 5.4}}, "volume_change_in_a_learned_potential_percent": {"0 K": 0.68, "300 K": 0.9}, "axes_change_at_300_K_in_a_learned_potential_percent": {"a": 0.22, "b": 0.28, "c": 0.39}}, "ground_state": {"method": "r²SCAN", "program": "our DFT code", "energy_above_hull_meV_per_atom": 28, "band_gap_eV": 2.47, "band_gap_with_spin_orbit_eV": 2.47, "magnetic_order": "none"}, "notes_on_the_results": {"notes": ["A second learned potential, PET-MAD, gives its own expansion, likewise of a structure that it relaxed, which moves the gap by −30 meV at 0 K and −37 meV at 300 K, with a slope of −0.056 meV/K.", "Halving that mesh moves the shifts at 0 and 300 K by 2 and 5 meV, and the slope by 0.02 meV/K.", "In VASP's runs for the vibrations, the gap between the wave vectors of the ground state's edges is 2.49 eV before any shift."]}, "run_times": {"this_property": ["Our DFT code, r²SCAN single point, 8 runs (12 atoms): from 7 s (108 k-points) to 15 s (256 k-points) on 4 vCPUs (AMD EPYC), summing to 87 s.", "Our DFT code, r²SCAN DFPT permittivity and Born charges with their ground state (12 atoms, 108 k-points, 108-point k-mesh for the density and further k-points of its own for the field's response): 11 s on 16 vCPUs (AMD EPYC).", "The learned potential PET-OMAD, relaxation, and quasi-harmonic phonons in supercells (12-atom unit cell): 96 s on 4 vCPUs (AMD EPYC).", "Our DFT code, r²SCAN single point with band energies, 10 runs (12 atoms, 4×4×4 k-mesh): from 6 s (bands at 19 k-points) to 12 s (bands at 55 k-points) on 4 vCPUs (AMD EPYC), summing to 93 s.", "The learned potential PET-MAD, relaxation, and quasi-harmonic phonons in supercells (12-atom unit cell): 2.1 min on 4 vCPUs (AMD EPYC)."]}}